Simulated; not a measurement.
{"formula": "Zn2GeF6", "space_group": "P-31m", "property": "infrared spectrum", "method": {"name": "r²SCAN, from the harmonic vibrations at Γ and the Born charges", "program": "dft", "known_error": "In our tests of r²SCAN on 200 measured infrared and Raman lines of 41 crystals, half of the frequencies were within 1.6% and nine in ten within 7%, soft ones worst, but no intensity was compared with a measurement."}, "notes": ["By symmetry, the optical modes are 2A1g + 4Eg, seen in Raman spectra alone; 3A2u + 4Eu, seen in infrared spectra alone; and A1u + 2A2g, seen in neither.", "Only a few kinds of bond are examined in naming a mode's motion, so it may also stretch others.", "The lines are at their harmonic, transverse frequencies, and a negative one is imaginary. Stability away from Γ wasn't calculated. Intensities are areas, averaged over directions and for a mole of the formula as it's written. A relative one has the largest as 100, and is null where symmetry forbids the line. Brackets give the direction of the field that is absorbed. Only the main shares of the kinetic energy are given.", "The remaining notes are on the crystal's structure and ground state.", "The gap of a halide in r²SCAN is typically 25 to 35% too narrow, by our tests."], "caution": "Some of these results are doubtful; see the notes after them.", "structure": {"cell": {"a": 5.279, "c": 4.768}, "sites": [["Zn", "2c", "1/3", "2/3", 0], ["Ge", "1b", 0, 0, 0.5], ["F", "6k", 0.351, 0, 0.2282]], "relaxed_in": "r²SCAN", "starting_structure": "a calculated one from the Alexandria database"}, "values": {"infrared_active_lines": 7, "strongest_line_cm-1": null, "as_calculated_for_the_unstable_structure": {"strongest_line_cm-1": null, "its_intensity_km_per_mol": null, "total_intensity_km_per_mol": 3165, "highest_polar_longitudinal_frequency_cm-1": 458, "lines": [{"frequency_cm-1": -111, "symmetry": "Eu (⊥ c)", "relative_intensity": 100, "raman_active": false, "kinetic_energy": "F 67%, Ge 33%"}, {"frequency_cm-1": 34, "symmetry": "A2u (∥ c)", "relative_intensity": 46, "raman_active": false, "kinetic_energy": "F 86%"}, {"frequency_cm-1": 93, "symmetry": "A2g", "relative_intensity": null, "raman_active": false, "kinetic_energy": "Zn 89%"}, {"frequency_cm-1": 107, "symmetry": "A2u (∥ c)", "relative_intensity": 24, "raman_active": false, "kinetic_energy": "Ge 51%, F 49%"}, {"frequency_cm-1": 144, "symmetry": "Eg", "relative_intensity": null, "raman_active": true, "kinetic_energy": "F 91%"}, {"frequency_cm-1": 175, "symmetry": "Eu (⊥ c)", "relative_intensity": 19, "raman_active": false, "kinetic_energy": "F 87%"}, {"frequency_cm-1": 191, "symmetry": "Eu (⊥ c)", "relative_intensity": 10, "raman_active": false, "kinetic_energy": "Ge 36%, F 34%, Zn 31%"}, {"frequency_cm-1": 224, "symmetry": "Eg", "relative_intensity": null, "raman_active": true, "kinetic_energy": "Zn 78%, F 22%"}, {"frequency_cm-1": 227, "symmetry": "A1g", "relative_intensity": null, "raman_active": true, "kinetic_energy": "F 100%"}, {"frequency_cm-1": 250, "symmetry": "Eg", "relative_intensity": null, "raman_active": true, "kinetic_energy": "F 100%", "motion": "stretches Zn–F"}, {"frequency_cm-1": 268, "symmetry": "A2u (∥ c)", "relative_intensity": 33, "raman_active": false, "kinetic_energy": "Zn 58%, F 29%", "motion": "stretches Zn–F"}, {"frequency_cm-1": 319, "symmetry": "Eu (⊥ c)", "relative_intensity": 70, "raman_active": false, "kinetic_energy": "F 77%, Zn 23%", "motion": "stretches Zn–F"}, {"frequency_cm-1": 334, "symmetry": "A2g", "relative_intensity": null, "raman_active": false, "kinetic_energy": "F 89%", "motion": "stretches Zn–F"}, {"frequency_cm-1": 376, "symmetry": "Eg", "relative_intensity": null, "raman_active": true, "kinetic_energy": "F 87%", "motion": "stretches Zn–F"}, {"frequency_cm-1": 403, "symmetry": "A1u", "relative_intensity": null, "raman_active": false, "kinetic_energy": "F 100%", "motion": "stretches Zn–F"}, {"frequency_cm-1": 443, "symmetry": "A1g", "relative_intensity": null, "raman_active": true, "kinetic_energy": "F 100%", "motion": "stretches Zn–F"}]}}, "ground_state": {"method": "r²SCAN", "program": "dft", "energy_above_hull_meV_per_atom": 108, "magnetic_order": "none"}, "notes_on_the_results": {"notes": ["The mode at 111i cm⁻¹ would give the strongest line if its frequency were real. No line or strength counts as a value, since the structure is unstable.", "The Born charges, as means over directions and each element's atoms, are 2.39 for Zn, 3.33 for Ge and −1.35 for F. A line's dipole needn't follow from the mean Born charges, since their principal values run from −2.38 to −0.63 for F.", "An imaginary frequency means that in r²SCAN the crystal would distort along that vibration. Moving the atoms along the vibration at 111i cm⁻¹ would lower the space group to Cm or C2, or further, depending on how its components are combined."]}, "run_times": {"this_property": ["r²SCAN DFPT Γ-point phonons, permittivity and Born charges with their ground state (9 atoms, 96 k-points, further k-points of its own for the field's response): 18 s on 16 vCPUs (Intel Xeon)."]}}